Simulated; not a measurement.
{"formula": "Sc3MnGa3", "space_group": "C2/m", "property": "electric field gradients and quadrupole couplings", "method": {"name": "r²SCAN", "program": "dft", "known_error": "In our tests on 74 crystals, none a known magnet or with a U, 83 quadrupole couplings lay typically 10% from the measured ones, but small ones can be far off, and in four salts with nearly degenerate d orbitals Fe's Mössbauer splittings were mostly 1.6 to 3 times too large."}, "notes": ["The gradients are for atoms at rest. Vzz is the tensor's principal value of largest size. A coupling is the size of eQVzz/h, for the isotope's tabulated quadrupole moment Q (Stone, IAEA, INDC(NDS)-0833, 2021). A site's number counts its element's sites in the structure's order.", "The gradients are those of the magnetic state, whose order, uneven filling of the orbitals or slight distortion can give a site a gradient or an asymmetry that the structure's symmetry forbids. Where it makes a site's atoms differ, the largest is given. An NQR line leaves out the hyperfine field of that order, which would split it.", "The remaining notes are on the crystal's structure and ground state.", "r²SCAN can give a metal moments that are too large, or that the real one lacks, and can choose the wrong order."], "caution": "Some of these results are doubtful; see the notes after them.", "structure": {"cell": {"a": 10.372, "b": 4.124, "c": 13.27, "beta": 109.45}, "sites": [["Sc", "4i", 0.0216, 0, 0.3782], ["Sc", "4i", 0.1036, 0, 0.9221], ["Sc", "4i", 0.2356, 0, 0.2262], ["Mn", "4i", 0.2619, 0, 0.6012], ["Ga", "4i", 0.3714, 0, 0.4527], ["Ga", "4i", 0.3863, 0, 0.9252], ["Ga", "4i", 0.4769, 0, 0.7696]], "relaxed_in": "r²SCAN", "starting_structure": "a calculated one from the Alexandria database"}, "values": {"sites": {"Sc1": {"Vzz_1e21_V_per_m2": -1.35, "asymmetry": 0.08, "isotope": "45Sc", "quadrupole_coupling_size_MHz": 7.2, "highest_NQR_line_MHz": 1.54}, "Sc2": {"Vzz_1e21_V_per_m2": -0.73, "asymmetry": 0.7, "isotope": "45Sc", "quadrupole_coupling_size_MHz": 3.88, "highest_NQR_line_MHz": 0.788}, "Sc3": {"Vzz_1e21_V_per_m2": -1.29, "asymmetry": 0.78, "isotope": "45Sc", "quadrupole_coupling_size_MHz": 6.84, "highest_NQR_line_MHz": 1.37}, "Mn": {"Vzz_1e21_V_per_m2": -2.64, "asymmetry": 0.94, "isotope": "55Mn", "quadrupole_coupling_size_MHz": 21.1, "highest_NQR_line_MHz": 5.64}, "Ga1": {"Vzz_1e21_V_per_m2": -5.71, "asymmetry": 0.75, "Vzz_axis": "along b", "isotope": "69Ga", "quadrupole_coupling_size_MHz": 23.6, "highest_NQR_line_MHz": 12.9}, "Ga2": {"Vzz_1e21_V_per_m2": 3.47, "asymmetry": 0.62, "Vzz_axis": "at 39° to its shortest bond (to Ga)", "isotope": "69Ga", "quadrupole_coupling_size_MHz": 14.3, "highest_NQR_line_MHz": 7.61}, "Ga3": {"Vzz_1e21_V_per_m2": 3.2, "asymmetry": 0.23, "Vzz_axis": "towards a neighbouring Ga", "isotope": "69Ga", "quadrupole_coupling_size_MHz": 13.2, "highest_NQR_line_MHz": 6.68}}}, "ground_state": {"method": "r²SCAN", "program": "dft", "energy_above_hull_meV_per_atom": 24, "magnetic_order": "ferromagnetic"}, "notes_on_the_results": {"notes": ["By Löwdin's projections, Ga1's p orbital along the axis of Vzz holds 1.05 electrons, and the two across it 0.93 each on average; Ga2's p orbital along the axis of Vzz holds 0.79 electrons, and the two across it 0.98 each on average; Ga3's p orbital along the axis of Vzz holds 0.84 electrons, and the two across it 1.01 each on average. These counts move charge from anions to cations, so they compare only between sites with like neighbours, and to about 0.03 electron. In our tests an imbalance of under 0.2 electron followed the gradient poorly.", "At Sc1, Sc2, Sc3 and Mn, a coarser mesh of k-points may change the gradient by up to a quarter, or by 0.04 × 10²¹ V/m² where it is small.", "Where the asymmetry is near 1, Vzz's sign and axis say little."]}, "run_times": {"this_property": ["r²SCAN single point with electric field gradients, 2 runs (14 atoms, spin-polarised): 81 s (400 k-points) and 1.9 min (800 k-points) on 16 vCPUs (AMD EPYC).", "r²SCAN single point (14 atoms, 384 k-points, spin-polarised): 68 s on 16 vCPUs (AMD EPYC).", "Together these used 69 vCPU-minutes."]}}